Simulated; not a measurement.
{"formula": "Hf3ZrAs2P2", "space_group": "P3m1", "property": "plasma frequency and Fermi velocity", "method": {"name": "r²SCAN", "program": "The DFT code and BoltzTraP2 26.3.1", "known_error": "In our tests on 28 metals, its plasma frequencies missed the measured ones by 13% in the median and were mostly too high, most of all in the magnets Fe and FeSn, at 1.7 and 2.6 times the measured."}, "notes": ["BoltzTraP2 interpolated the bands from 3328 irreducible k-points. The sums over the Fermi surface are at 300 K, without spin–orbit coupling. The plasma frequency is Drude's, unscreened. All electrons are taken to have one mean free path λ, which isn't calculated. Correlations that make electrons heavier are left out."], "structure": {"cell": {"a": 3.727, "c": 12.573}, "sites": [["Hf", "1a", 0, 0, 0], ["Hf", "1a", 0, 0, 0.2748], ["Hf", "1b", "1/3", "2/3", 0.4977], ["Zr", "1b", "1/3", "2/3", 0.7755], ["As", "1a", 0, 0, 0.6342], ["As", "1b", "1/3", "2/3", 0.1377], ["P", "1c", "2/3", "1/3", 0.3862], ["P", "1c", "2/3", "1/3", 0.89]], "relaxed_in": "r²SCAN", "starting_structure": "a calculated one from the Open Quantum Materials Database"}, "values": {"plasma_frequency_eV": 3.06, "rms_fermi_velocity_1e5_m_per_s": 5.32, "resistivity_times_mean_free_path_1e-16_ohm_m2": 30.5, "lowest_plasma_frequency_eV": 2.36, "highest_plasma_frequency_eV": 3.35, "resistivity_times_mean_free_path_along_best_axis_1e-16_ohm_m2": 26.1, "resistivity_times_mean_free_path_along_worst_axis_1e-16_ohm_m2": 45.6}, "ground_state": {"method": "r²SCAN", "program": "dft", "energy_above_hull_meV_per_atom": 0, "magnetic_order": "none"}, "notes_on_the_results": {"notes": ["The plasma frequency is 3.35 eV in the ab plane and 2.36 along c, with a root mean square of 3.06. On their own k-mesh, these sums have 0.24 states per eV and atom at the Fermi level.", "The resistivity times λ is 26.1 × 10⁻¹⁶ Ω m² in the ab plane and 45.6 along c, with a harmonic mean of 30.5."]}, "run_times": {"this_property": ["r²SCAN single point with band energies (8 atoms, 432 k-points, bands at 69 k-points): 24 s on 4 vCPUs (AMD EPYC).", "r²SCAN single point with band energies, 9 runs (8 atoms, 432 k-points): from 15 s (bands at 184 k-points) to 59 s (bands at 1,664 k-points) on 16 vCPUs (AMD EPYC), summing to 4.8 min.", "BoltzTraP2, band interpolation and Boltzmann transport, 4 runs (8 atoms, 7 bands): from 3 s (423 irreducible k-points) to 10 s (1,176 irreducible k-points) on 4 vCPUs (AMD EPYC), summing to 30 s.", "BoltzTraP2, band interpolation and Boltzmann transport (8 atoms, 7 bands, 3,328 irreducible k-points): 76 s on 32 vCPUs (AMD EPYC).", "Together these used 2.0 vCPU-hours."]}}